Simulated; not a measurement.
{"formula": "Zn2Ge2As3P", "space_group": "C2", "property": "point defect", "of": {"defect": "V on Zn's site"}, "method": {"name": "r²SCAN supercell at one k-point, searched from several starting structures in PBEsol, corrected for its size, and set against HSE06's band edges", "program": "VASP 6.6.1, with our DFT code for the band edges and the permittivity, and pydefect 0.10.1 for the correction", "known_error": "Twenty-nine levels of Ti to Cu, nearly all in tetrahedral semiconductors, were 0.2 eV from measured ones on average, but both in gaps of over 3.5 eV were 0.8 too high; formation energies were 0.5 eV off for Schottky and Frenkel pairs, nearly all in halides, and a like calculation of neutral oxygen vacancies was 0.8 eV off."}, "notes": ["Charges from +3 to −3 were calculated, in a supercell of 48 atoms whose images lie 10.5 Å apart. There, at one mean-value k-point, away from Γ, VASP relaxed 34 defect structures with PBEsol, and then, with r²SCAN, the best at each charge that the defect held. A relaxation stops, often at its first step in the second functional, once it is predicted to gain under 4 meV more in the first or 8 meV in the second, and that gain is counted. One that runs out of steps may have up to 50 meV left. The size correction (after Kumagai and Oba) uses a static permittivity of 14.0 to 14.5 by axis.", "Where V has a partly filled d or f shell, its levels are less sure, since r²SCAN misplaces such a shell.", "Only the nearest neighbours are listed, so longer bonds may be left out."], "caution": "Some of these results are doubtful; see the notes after them.", "values": {"host_band_gap_eV": 1.35, "stable_charges": [1, 0], "transition_levels": [{"charges": "+1/0", "above_valence_band_eV": 0.74, "below_conduction_band_eV": 0.61}], "formation_energy_with_fermi_level_at_valence_band_top_eV": {"+1": 0.94, "0": 1.69, "-1": 3.11, "-2": 4.88}, "formation_energy_with_fermi_level_in_mid_gap_eV": 1.62, "growth_for_these_energies": {"favours_the_defect": "most", "chemical_potentials_from_elements_at_0_K_eV": {"V": -1.59, "Zn": -0.67}, "in_equilibrium_with": ["solid ZnGeAs₂ from the Materials Project", "solid GeAs from the Materials Project", "solid VP from the Materials Project"]}, "unpaired_electrons": {"+1": 2, "0": 3}, "capture_of_a_carrier": {"charge_before": 0, "captures": "hole", "zero_phonon_line_eV": 0.74, "relaxation_energy_eV": 0.15, "mean_phonon_energy_meV": 23, "huang_rhys_factor": 6.4, "classical_barrier_to_nonradiative_capture_eV": 0.58, "emission_peak_if_radiative_eV": 0.59, "emission_width_at_300_K_eV": 0.21}}, "structure": {"cell": {"a": 12.393, "b": 5.625, "c": 5.605, "beta": 116.63}, "sites": [["Zn", "4c", 0.1208, 0, 0.8612], ["Ge", "4c", 0.1236, 0.4862, 0.3786], ["As", "2a", 0, 0.7392, 0], ["As", "4c", 0.2499, 0.2404, 0.2488], ["P", "2b", 0, 0.2484, 0.5]], "relaxed_in": "r²SCAN", "starting_structure": "a calculated one from the Open Quantum Materials Database"}, "ground_state": {"method": "r²SCAN", "program": "our DFT code", "energy_above_hull_meV_per_atom": 3, "magnetic_order": "none"}, "notes_on_the_results": {"notes": ["Aligned by the mean electrostatic potential, HSE06's valence-band top lies 0.21 eV below r²SCAN's, and its conduction-band bottom 0.23 eV above r²SCAN's, whose gap is 0.92 eV with the supercell's settings. Unless it is said below, a deep level stays put while those edges move, so its depth changes by that edge's shift.", "No negative state was found to be stable in the gap (though the crossing (0/−1) lies only 0.08 eV inside the conduction band).", "At a charge of +1, with two unpaired electrons and 86% of the atoms' spin on one V, it has 1 P at 2.38 Å and 3 As at 2.46 Å, where Zn had 1 P at 2.36 Å and 3 As at 2.45 Å. At a charge of 0, with three unpaired electrons and 86% of the atoms' spin on one V, it has 1 P at 2.38 Å and 3 As at 2.48 Å, where Zn had 1 P at 2.36 Å and 3 As at 2.45 Å.", "These energies put the crystal 3 meV per atom above its competing phases of other formulas, which is within the functional's error, so it is taken as level with them, which narrows the chemical potentials' range or fixes them.", "At a charge of 0 the defect can capture a hole from the valence-band top, which frees 0.74 eV. The atoms then move, by 2.5 amu^½ Å in mass-weighted distance, and give 0.15 eV to phonons, so the emission peaks at 0.59 eV. By the forces that set off that motion, the phonons' mean energy is 23 meV, and so the Huang–Rhys factor is 6.4. That makes the band 0.14 eV wide at half its height in the cold, and 0.21 eV at 300 K. The two states' parabolas cross 0.58 eV up, which is the classical barrier to capture without light. Any error in HSE06's gap passes into these energies. Stiff modes rule the phonons' mean energy, so the Huang–Rhys factor is a lower bound. This isn't the light of a transition within V's own d or f shells, which wasn't calculated. In our tests in GaN, this method's emission peaks were 0.15 to 0.9 eV too low.", "These numbers aren't settled, and are only for information. With the Fermi level at the valence-band top, the formation energy came out at 7.46 eV at a charge of −3.", "With the Fermi level at the valence-band top, the formation energy is 2.30 eV at a charge of +3. By these runs that charge is never stable, and in a larger cell the defect may not keep it.", "The remaining notes are on the crystal's structure and ground state.", "At its size, the gap in r²SCAN is typically 20 to 40% too narrow, by our tests, and can be under half the real one."]}, "run_times": {"this_property": ["Our DFT code, r²SCAN single point (8 atoms, 48 k-points): 7 s on 4 vCPUs (AMD EPYC).", "Our DFT code, HSE06 single point with band energies (8 atoms, 5×5×5 k-mesh, bands at 3 k-points): 2.2 min on 16 vCPUs (AMD EPYC).", "Our DFT code, r²SCAN single point with band energies (8 atoms, 5×5×5 k-mesh, bands at 4 k-points): 10 s on 4 vCPUs (AMD EPYC).", "Our DFT code, r²SCAN DFPT Γ-point phonons, permittivity and Born charges with their ground state (8 atoms, 128 k-points, 432-point k-mesh for the density and further k-points of its own for the field's response): 2.5 min on 16 vCPUs (AMD EPYC).", "pydefect, finite-size charge corrections, 43 runs: 2 to 3 s each on 4 vCPUs, summing to 92 s.", "Its runs, timed or not, include those on the perfect crystal, and any on an element, but not those behind its hull of competing phases."]}}